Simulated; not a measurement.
{"fragment": "AlO", "formula": "AlO", "face": "RuAl(100)", "about": "Part of a network of reactions for the thermal atomic layer deposition of RuAl on itself. The slab was cut from the crystal at rev-vdW-DF2's lattice (a = 2.993 Å), and is 8.8 Å thick, with its lowest 57% of atoms held and Al outermost. In rev-vdW-DF2 it had the lowest surface energy of 8 endings of 5 low-index faces that aren't polar, each in its smallest cell, at chemical potentials midway between those of the film's equilibria with its two neighbouring solids. In rev-vdW-DF2's tests of this slab with Cl, CO and an adatom, a finer k-mesh than the energies' moved an energy of adsorption by up to 0.02 eV (0.9%), a wider cell (where the site was the same) by 0.02 eV (0.9%), and more held layers by 0.02 eV (1.2%), where the percentages are of those energies' mean size.", "method": "Plane-wave PAW DFT. rev-vdW-DF2 made the structures and vibrations, from starts that learned potentials proposed, and r²SCAN+rVV10, optB88-vdW and RPBE are single points on those structures. optB88-vdW is close kin to rev-vdW-DF2, so their agreement shows little, and RPBE has no dispersion, so it binds large fragments too weakly. A star marks what is adsorbed. Each fragment is alone in its cell on a clean face, where a film that grows is crowded and rough. Energies are electronic, with no zero-point energy unless they say so. The slab is Al48Ru36, with its lowest 48 atoms held, in a cell of 1.07 nm² by 25 Å, with a dipole correction. Its k-mesh is 2×2 shifted for structures and 3×3 for energies, which are extrapolated from a Gaussian smearing of 0.2 eV. Each energy had a search for lower electronic states. rev-vdW-DF2's also tested for a magnet, and the other methods have spin only where it found one. Free molecules and solids were relaxed in rev-vdW-DF2 too, in cells and meshes of their own, and each method has one cutoff for them and the slab. Atoms count as bonded within 1.22 times the sum of their covalent radii plus 0.1 Å, and hollows of different stacking aren't told apart. Wavenumbers are with the slab held still, so by the reduced mass the stretch of a bond to one of its atoms is too low, by up to about half where that atom is much the lighter.", "search": "The learned potential PET-MAD relaxed 40 starts, which were made by docking it at random sites. It then tried 16 changes to the lowest. Another learned potential relaxed 48 more starts. DFT relaxed 5 of the proposed structures.", "known_errors": ["Against 9 binding energies of H, O and small molecules on Ru, Rh and Ir, derived from measurements, the mean absolute error was 0.33 eV (29% of the mean size) in rev-vdW-DF2, 0.49 (43%) in r²SCAN+rVV10, 0.33 (29%) in optB88-vdW and 0.29 (25%) in RPBE. In rev-vdW-DF2, all of them were too strong. RPBE's error is mostly that of NH₃ and two alkanes, which it binds too weakly or not at all. In rev-vdW-DF2, 7 differences between them of over 0.2 eV (0.61 on average) were 25% off, and 100% had the right sign. So rev-vdW-DF2 missed our pass mark (0.2 eV and 25%, with differences under 50% off and 85% right in sign). Trends between faces are barely tested. No measured case had a halogen, a precursor or a large ligand, or was on Mo or a compound.", "In all 26 whole reactions that were checked against tabulated enthalpies (of metal halides, carbonyls and RuO₄), all four methods put the way from the gaseous precursor to the film too far uphill, by a mean 1.6 to 1.9 eV a molecule (47% to 57% of the mean size). Their spread doesn't show this error, and how it's shared among the steps is unknown.", "A random 75 early fragments were searched again, about three times as hard and from another seed. In rev-vdW-DF2 that found a state over 0.1 eV lower (3% of a mean formation energy) in 6 of them, by at most 0.8 eV. The larger ones among them had had about 50 to 65 starts on PET-MAD, where later ones have 112."], "formation_energy_eV": {"reaction": "Al(solid) + H2O(g) → AlO* + H2(g)", "rev-vdW-DF2": -1.19, "r²SCAN+rVV10": -0.87, "optB88-vdW": -1.46, "RPBE": -0.8, "range": "0.66 eV, 61% of their mean size (0.59 eV without RPBE)", "signs": "agree"}, "in_rev-vdW-DF2": {"bonded": "Al to 4 Al; O to 2 Al", "bonds_to_the_slab_Å": {"Al1–Al(s)": [2.76, 2.76, 2.99, 2.99], "O2–Al(s)": [1.93, 1.93]}, "own_bonds_Å": {"Al1–O2": 1.82}, "bader_charge_e": -1.19, "bader_charges_e": {"Al1": 0.58, "O2": -1.77}, "work_function_eV": {"clean": 3.36, "with_it": 3.8}, "largest_move_of_a_slab_atom_Å": 0.21, "wavenumbers_cm-1": "128 153 176 282 388 569", "poses_and_their_eV_above_it_on_the_structures_mesh": [["Al to 4 Al; O to 2 Al", 0.0], ["Al to 2 Al; O to 1 Al", 0.1], ["Al to 4 Al; O to 1 Al", 0.17]], "structure_Å": "Al1 0.00 0.00 2.06; O2 -1.44 0.96 1.52; Al(s) -2.28 -0.09 0.14; Al(s) 0.17 -1.90 0.07; Al(s) -0.80 2.14 0.14; Al(s) 1.82 0.56 0.07"}, "run_times": ["a search for a fragment's poses with the learned potential PET-MAD (86 atoms): 211 s on 16 vCPUs (AMD EPYC).", "relaxations with a learned potential, and not DFT (86 atoms): 2 s on one shared H100.", "rev-vdW-DF2 relaxation of a slab, 6 runs (84 to 86 atoms): 28 to 103 s each on 16 vCPUs (AMD EPYC).", "rev-vdW-DF2 single point on a slab, with a search for lower electronic states, 4 runs (84 to 86 atoms): 19 to 311 s each on 16 vCPUs (AMD EPYC).", "r²SCAN+rVV10 single point on a slab, with a search for lower electronic states, 2 runs (84 to 86 atoms): 89 to 145 s each on 16 vCPUs (AMD EPYC).", "optB88-vdW single point on a slab, with a search for lower electronic states, 2 runs (84 to 86 atoms): 42 to 52 s each on 16 vCPUs (AMD EPYC).", "RPBE single point on a slab, with a search for lower electronic states, 2 runs (84 to 86 atoms): 21 to 43 s each on 16 vCPUs (AMD EPYC).", "rev-vdW-DF2 force constants of an adsorbate by finite differences in the DFT code (86 atoms): 206 s on 16 vCPUs (AMD EPYC)."]}